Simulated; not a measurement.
{"formula": "NaPuMoO4(SeO4)", "space_group": "I-4", "property": "magnetic ground state among collinear orders", "method": {"name": "r²SCAN", "program": "dft", "known_error": "On compounds of Ce, Yb and the actinides in our tests, it told rightly whether a magnet has a net moment or is an antiferromagnet in 29 of 41, and gave moments to 30 of 43 that have no magnetic order."}, "notes": ["The moments are spins alone, and a site's is that within a sphere whose radius is about 0.4 of its atom's shortest bond.", "The values with spin–orbit coupling rest on a further run, with no atom moved and the spins started along c. All the others leave it out. A small change in an actinide's spin doesn't show that the coupling matters little.", "A partly filled 5f shell has several states in r²SCAN, and a calculation can end in one that is up to 0.1 eV per atom above the lowest, with another gap and another ranking of the magnetic orders.", "The moments on plutonium are the spins alone, without the orbital moment, which opposes the spin and is usually as large or larger. The real moments on plutonium, and their order, may be quite different, or they may vanish. With five 5f electrons plutonium's real moment is about 1 μB at most, and with six it is zero, so a larger spin here doesn't mean a larger real moment.", "r²SCAN puts the filled 5f levels of plutonium too high and the empty ones too low, so the real gap may be much wider than r²SCAN's, as it was by 1.5 to 2 eV in our tests of three dioxides.", "With spin–orbit coupling a gap in r²SCAN is usually too narrow, so it needn't be nearer the real one than the gap without."], "caution": "Some of these results are doubtful; see the notes after them.", "values": {"magnetic_order": "ferromagnetic", "kind_of_order_is_decided_in_this_method": false, "net_moment_μB_per_formula_unit": 5.0, "magnetisation_T": 0.37, "site_moments_μB": {"Pu": 4.43}, "with_spin_orbit": {"sizes_of_spin_moments_μB": {"Pu": 4.24}, "net_spin_moment_μB_per_formula_unit": 4.83}, "without_it_on_the_same_k_points": {"sizes_of_spin_moments_μB": {"Pu": 4.43}, "net_spin_moment_μB_per_formula_unit": 5.0}, "list_of_orders": [{"order": "spins opposed in none of the Pu–Pu pairs at 5.22 Å and all at 6.84 Å", "energy_meV_per_magnetic_atom": -0.1}, {"order": "parallel spins", "energy_meV_per_magnetic_atom": 0}, {"order": "spins opposed in half of the Pu–Pu pairs at 5.22 Å and half at 6.84 Å", "energy_meV_per_magnetic_atom": 1.9}, {"order": "spins opposed in all of the Pu–Pu pairs at 5.22 Å and half at 6.84 Å", "energy_meV_per_magnetic_atom": 10.8}]}, "structure": {"cell": {"a": 5.225, "c": 11.524}, "sites": [["Na", "2a", 0, 0, 0], ["Pu", "2c", 0, 0.5, 0.25], ["Mo", "2b", 0, 0, 0.5], ["Se", "2d", 0, 0.5, 0.75], ["O", "8g", 0.1306, 0.2515, 0.4147], ["O", "8g", 0.1423, 0.7226, 0.8289]], "relaxed_in": "r²SCAN", "starting_structure": "a calculated one from the Open Quantum Materials Database"}, "ground_state": {"method": "r²SCAN", "program": "dft", "energy_above_hull_meV_per_atom": 55}, "notes_on_the_results": {"notes": ["By their coarse meshes of k-points, the list's energies can be several meV off.", "The runs in the list of orders may have filled the orbitals otherwise than the ground state, in which case their energies don't measure only the coupling of its spins.", "The magnetic order is undecided, since the lowest states are too close to rank with confidence. One of them has opposed spins and no net moment, and the values are for another.", "This is the lowest state found from ten collinear starts. The list's distances and energies, per Pu, are from rougher runs with fewer k-points, on one structure close to the final one. With the two compared states relaxed and with the full k-points, the best other state (spins opposed in all of the pairs at 5.22 Å and half at 6.84 Å) lies 0.5 meV per Pu higher. In the rougher runs, an opposed order at +1.9 meV per Pu has a gap in r²SCAN that is 0.24 eV wider than parallel spins'.", "Parallel spins gain 199 meV per Pu on leaving the crystal's symmetry, under which the electrons share a degenerate level's orbitals equally. That comes from filling some of those orbitals rather than others, together with the distortion, and mostly from the filling if the atoms hardly move.", "Spin–orbit coupling, which the search of orders leaves out, splits an f shell's levels by itself, so the real crystal may gain nothing by distorting.", "A distortion to a lower symmetry shifts atoms by up to 0.02 Å, which is averaged out in the structure that is given. Before that averaging, Pu has 8 O at 2.38 to 2.55 Å.", "A run with spin–orbit coupling can settle in several states, so it was started both afresh and from the saved density of a run without the coupling. The start from the density gives the values with the coupling, since it ended 157 meV per Pu atom below the fresh start, which had no gap, or one under 0.05 eV. These starts can't rule out a still lower state. Each run that read the density was on the DFT code, and its time includes a repeat of the run that saved it."]}}